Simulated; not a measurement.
{"formula": "C12H10CoKN10", "space_group": "C2/c", "property": "refractive index and optical absorption", "method": {"name": "r²SCAN+rVV10 by independent particles, moved to HSE06's gap, without excitons, local fields, phonons or spin–orbit coupling", "program": "dft"}, "notes": ["The onsets share the error of HSE06's gap. In our tests on eight compounds of Cr, Fe, Co or Ni without moments, HSE06's gap was always wider than the measured one, by 0.5 to 2.3 eV, about as much as it lay above plain r²SCAN's.", "Coordinates of k are in the reciprocal axes of the conventional cell.", "The remaining notes are on the crystal's structure and ground state.", "The gap in r²SCAN+rVV10 is typically 20 to 30% too narrow, by our tests."], "caution": "Some of these results are doubtful; see the notes after them.", "values": {"refractive_index_at_long_wavelengths": 1.67, "electronic_permittivity": 2.77, "refractive_index_at_589_nm": 1.69, "refractive_index_at_589_nm_by_polarisation": {"nearly perpendicular to the bc plane": 1.57, "at 3° from c": 1.74, "along b": 1.75}, "birefringence_at_long_wavelengths": 0.168, "birefringence_at_589_nm": 0.177, "abbe_number": 42, "onset_of_direct_absorption_at_1_per_μm_eV": 5.99, "onset_above_band_gap_eV": 0.13, "onset_of_direct_absorption_at_10_per_μm_eV": 6.51, "direct_absorption_at_589_nm_per_μm": 0, "efficiency_of_an_ideal_solar_cell_0.5_μm_thick_by_direct_absorption_percent": 0.0}, "structure": {"cell": {"a": 13.161, "b": 8.715, "c": 14.898, "beta": 111.92}, "sites": [["K", "4e", 0, 0.2478, 0.25], ["Co", "4c", 0.25, 0.25, 0], ["C", "8f", 0.118, 0.3494, 0.568], ["C", "8f", 0.12, 0.2228, 0.6971], ["C", "8f", 0.1248, 0.1185, 0.6311], ["C", "8f", 0.1598, 0.273, 0.0715], ["C", "8f", 0.1665, 0.0858, 0.9291], ["C", "8f", 0.1676, 0.3961, 0.9087], ["N", "8f", 0.1077, 0.2902, 0.119], ["N", "8f", 0.1208, 0.022, 0.3871], ["N", "8f", 0.1166, 0.3649, 0.6563], ["N", "8f", 0.1208, 0.4913, 0.8541], ["N", "8f", 0.1236, 0.2004, 0.552], ["H", "8f", 0.114, 0.44, 0.5178], ["H", "8f", 0.1112, 0.467, 0.687], ["H", "8f", 0.1178, 0.2082, 0.7678], ["H", "8f", 0.1227, 0.1523, 0.4889], ["H", "8f", 0.1279, -0.0049, 0.633]], "relaxed_in": "r²SCAN+rVV10", "starting_structure": "a measured one from the Crystallography Open Database"}, "ground_state": {"method": "r²SCAN+rVV10", "program": "dft", "energy_above_hull_meV_per_atom": 200, "magnetic_order": "none"}, "notes_on_the_results": {"notes": ["The shift to HSE06's gap, of 1.43 eV, is probably set by d or f levels. It would then be false for the other transitions, and this spectrum far from the real one.", "Every transition is moved up by 1.43 eV, which makes the least direct gap 5.91 eV, as in HSE06. The band gap in HSE06 is 5.86 eV, and without phonons nothing is absorbed between the two.", "The transition across r²SCAN+rVV10's least direct gap, at the zone-boundary point k = (1, 0, 0), is forbidden or nearly so: its Kane energy 2|p|²/m is under 0.01 eV. The first transition at that point whose mean Kane energy is 1 eV or more lies 0.91 eV higher.", "The polarisations' onsets lie close together: their spread, from where one reaches 1 per μm to where all do, is 0.04 eV.", "Up to 13 eV, the mean ε₂, smoothed by 0.1 eV, has peaks of 4.1 at 7.2 eV, 5.1 at 8.6 eV and 1.8 at 11.0 eV.", "If this gap lies between the filled and the empty d levels of Co, HSE06 may overstate it, since in pyrite it sets such levels over 1 eV farther apart than GW does (Zhang and Jiang, 2021, Front. Chem. 9, 747972). The onsets would then be too high, and the index too low."], "on_the_method": {"known_error": "In our test on pyrite, in which so large a shift was set by d levels, this method put the edge of absorption over 1 eV too high."}}, "run_times": {"this_property": ["HSE06 single point with band energies (68 atoms, 9 k-points, bands at 6 k-points): 34 s on 32 vCPUs (AMD EPYC).", "r²SCAN+rVV10 single point with independent-particle optics (68 atoms, 24 k-points, 12-point k-mesh for the optics, 324 bands, k·p interpolation between the k-points): 55 s on 16 vCPUs (AMD EPYC).", "r²SCAN+rVV10 single point with independent-particle optics (68 atoms, 24 k-points, 1 k-point for the optics, 118 empty bands): 49 s on 16 vCPUs (AMD EPYC).", "Together these used 46 vCPU-minutes."]}}